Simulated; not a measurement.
{"material": "amorphous Si₄₂La₃₄Al₂₄ oxide", "family": "silicate glasses and oxynitrides", "design": {"base": "Si", "second": "La", "second_percent": 34, "third": "Al", "third_percent": 24, "fourth": null, "fourth_percent": 0, "nitrogen": 0}, "nominal_atomic_percent": {"Al": 8.86, "La": 12.55, "O": 63.1, "Si": 15.5}, "method": "One cell of this glass, which learned potentials quenched from the melt and DFT then relaxed. One cell's values scatter about the glass's. Springs kept the hot anions from pairing. So fast a quench leaves more disorder than a real glass has, and the composition may really crystallise or unmix. VASP then calculated the cells in r²SCAN+rVV10 at one k-point, without spin. A cell counts as relaxed if no force is over 0.15 eV/Å. A learned potential proposes how the ions follow a strain or a field, and directions in which it slides are pinned. That can leave one cell's modulus a fifth too high. The moduli are Voigt's averages, an upper bound. Neighbours are counted within 1.32 times the cation's usual distance to its three nearest anions, and their means are over the cations. The mean bond length averages each kind of bond's median. The formation energy is from the elements' crystals and molecules, whose runs had their own cutoff and k-meshes, with no correction. The electrons' responses are plain r²SCAN's. The spectrum is of independent electrons on a finer mesh, with the empty bands raised by HSE06's shift. Tauc's line is fitted where α is 30,000 to 200,000 per cm, and no gap is given where it ends well below the cells' lowest transitions. The index is at 633 nm, from ε∞ in a finite field, with that spectrum's dispersion.", "check_against_measurements": {"summary": "Against measurements on dense films and bulk glasses of oxides and oxynitrides, this method's mean error, and its root-mean-square error in a change, were: density 1% low and 5% (45 cases); Young's modulus 18% low and 21% (29 cases); index 1% high and 3% (34 cases); dielectric constant κ 3% low and 37% (76 cases); Tauc gap 13% low and 23% (31 cases, and 1 with no value). Over amorphous materials of all sorts, they were 1% high and 2% for 50 bond lengths, and 1% high and 13% for 53 coordination numbers. No formation energy or thermal conductivity was compared.", "properties": {"density": {"bar": "met", "least_change_taken_as_resolved": "12%"}, "Young's modulus": {"bar": "missed, with an error in a change of 21% (23% among films), against a bar of 11% and 64% for predicting no change", "least_change_taken_as_resolved": "26%"}, "refractive index": {"bar": "missed, with an error in a change of 4.1% among films, against a bar of 3.5% and 19% for predicting no change", "least_change_taken_as_resolved": "7%"}, "dielectric constant κ": {"bar": "missed, with an error in a change of 37% (45% among films), against a bar of 15% and 90% for predicting no change", "least_change_taken_as_resolved": "57%"}, "Tauc gap": {"bar": "missed, with an error in a change of 23%, against a bar of 9% and 39% for predicting no change", "least_change_taken_as_resolved": "26%"}, "mean bond length": {"bar": "missed, with an error in a change of 2.7% among films, against a bar of 2% and 22% for predicting no change", "least_change_taken_as_resolved": "4%"}, "mean coordination number": {"bar": "missed, with an error in a change of 13% (15% among films), against a bar of 10% and 69% for predicting no change", "least_change_taken_as_resolved": "17%"}}}, "known_limit": "In the comparison with measurements, five of nine films with much La or Zr had a calculated κ of 1.6 to 1.8 times the measured one, though two of LaLuO₃ had a third too little. So a rise in κ that comes from adding either may not be real.", "atoms_in_the_cell": {"Al": 9, "La": 13, "O": 65, "Si": 16}, "density_g_per_cm3": 4.144, "youngs_modulus_gpa": 72.836, "mean_coordination": 5.184, "mean_bond_length_angstrom": 2.092, "formation_energy_ev_per_atom": -3.323, "static_dielectric_constant": 12.326, "refractive_index": 1.755, "tauc_gap_ev": 6.183, "bulk_modulus_gpa": 67.556, "shear_modulus_gpa": 27.583, "electronic_dielectric_constant": 3.025, "hse06_gap_between_levels_at_gamma_ev": 5.665, "failures": [], "structure_from_the_learned_potential": {"cubic_cell_side_angstrom": 11.247, "positions_angstrom": {"Al": [[1.801, 0.251, 1.92], [0.48, 4.984, 3.535], [1.086, 10.866, 8.506], [10.174, 6.612, 6.088], [2.298, 5.501, 10.156], [9.656, 9.13, 8.099], [4.052, 1.955, 1.938], [6.647, 8.967, 10.938], [8.015, 4.13, 1.053]], "La": [[6.038, 9.613, 8.017], [8.527, 0.793, 6.538], [1.493, 7.941, 1.196], [0.267, 10.104, 5.183], [9.15, 7.606, 3.227], [5.044, 6.149, 8.307], [8.708, 4.053, 4.809], [4.469, 8.258, 4.601], [4.983, 3.168, 5.305], [6.486, 1.218, 11.0], [8.72, 6.232, 9.352], [9.989, 1.863, 10.096], [2.905, 2.335, 8.341]], "O": [[5.113, 3.353, 7.999], [6.225, 7.514, 6.636], [2.187, 4.4, 1.339], [4.481, 5.236, 2.0], [10.509, 5.685, 4.51], [6.715, 7.592, 4.038], [10.865, 10.333, 7.667], [3.533, 3.107, 3.196], [11.19, 5.722, 2.026], [1.173, 0.723, 3.507], [6.157, 5.23, 5.275], [4.585, 2.939, 0.534], [6.524, 4.735, 0.329], [2.215, 5.444, 3.64], [9.699, 10.008, 3.221], [8.171, 4.384, 2.753], [9.255, 5.243, 0.327], [2.595, 5.395, 8.405], [5.263, 9.651, 0.581], [10.29, 1.201, 4.961], [6.655, 7.7, 9.679], [7.984, 8.617, 0.779], [1.149, 10.045, 1.414], [9.849, 7.436, 7.675], [8.261, 9.92, 7.366], [8.44, 6.42, 5.464], [5.583, 10.299, 3.163], [9.624, 10.701, 0.547], [4.148, 8.398, 8.734], [7.354, 2.04, 8.949], [1.085, 6.153, 6.335], [0.111, 3.265, 3.643], [5.686, 1.604, 2.526], [10.152, 4.091, 9.352], [3.624, 0.147, 1.867], [7.217, 2.895, 6.503], [2.081, 1.81, 1.09], [4.482, 10.002, 6.097], [3.592, 6.855, 6.328], [1.716, 8.158, 7.788], [10.178, 1.269, 2.323], [2.092, 3.594, 10.223], [9.939, 2.263, 7.634], [2.434, 7.351, 10.324], [7.163, 4.79, 8.462], [9.838, 4.912, 6.904], [7.033, 0.806, 4.679], [0.845, 3.74, 7.463], [10.39, 8.187, 5.145], [2.075, 11.072, 7.012], [10.428, 8.139, 1.065], [7.724, 0.181, 2.114], [3.009, 4.033, 6.242], [4.102, 5.313, 10.597], [0.902, 1.177, 9.288], [8.255, 2.522, 0.343], [3.563, 8.777, 2.442], [0.601, 5.803, 10.792], [1.988, 8.478, 5.125], [11.215, 3.42, 0.549], [3.81, 1.372, 5.944], [4.357, 0.305, 8.235], [1.925, 9.834, 9.659], [9.565, 8.852, 9.861], [6.948, 10.489, 10.057]], "Si": [[6.753, 3.266, 8.043], [6.539, 0.414, 3.23], [9.449, 9.077, 0.202], [2.117, 7.482, 6.378], [9.342, 11.125, 2.129], [2.603, 8.472, 9.147], [1.593, 3.192, 0.437], [1.922, 4.895, 7.01], [3.697, 11.239, 6.76], [4.509, 9.964, 1.943], [10.486, 3.768, 7.809], [6.865, 6.686, 5.393], [10.847, 5.083, 0.574], [4.948, 4.583, 0.519], [11.09, 1.681, 3.642], [3.136, 4.586, 2.65]]}}, "structure_relaxed_by_dft": {"cubic_cell_side_angstrom": 11.234, "positions_angstrom": {"Al": [[1.791, 0.253, 1.933], [0.496, 5.0, 3.528], [1.079, 10.851, 8.511], [10.17, 6.603, 6.08], [2.299, 5.487, 10.127], [9.638, 9.117, 8.092], [4.03, 1.95, 1.923], [6.615, 8.932, 10.934], [8.014, 4.152, 1.058]], "La": [[6.023, 9.59, 8.027], [8.515, 0.789, 6.522], [1.478, 7.948, 1.159], [0.261, 10.096, 5.188], [9.113, 7.569, 3.221], [5.039, 6.107, 8.261], [8.747, 4.033, 4.797], [4.48, 8.247, 4.595], [5.004, 3.126, 5.278], [6.513, 1.212, 11.032], [8.726, 6.218, 9.335], [9.988, 1.863, 10.1], [2.894, 2.345, 8.299]], "O": [[5.108, 3.355, 7.98], [6.231, 7.519, 6.629], [2.195, 4.398, 1.33], [4.493, 5.222, 1.981], [10.504, 5.691, 4.499], [6.707, 7.553, 4.026], [10.843, 10.325, 7.668], [3.527, 3.106, 3.186], [11.194, 5.728, 2.02], [1.189, 0.738, 3.53], [6.111, 5.221, 5.321], [4.591, 2.925, 0.52], [6.531, 4.731, 0.31], [2.23, 5.468, 3.625], [9.687, 9.997, 3.231], [8.162, 4.44, 2.759], [9.251, 5.254, 0.325], [2.587, 5.383, 8.379], [5.232, 9.619, 0.581], [10.247, 1.238, 4.941], [6.646, 7.681, 9.656], [7.953, 8.595, 0.791], [1.106, 10.046, 1.441], [9.838, 7.428, 7.663], [8.247, 9.918, 7.366], [8.433, 6.389, 5.457], [5.571, 10.278, 3.161], [9.593, 10.685, 0.548], [4.136, 8.373, 8.704], [7.339, 2.029, 8.95], [1.078, 6.153, 6.312], [0.115, 3.283, 3.638], [5.662, 1.599, 2.526], [10.167, 4.089, 9.346], [3.61, 0.139, 1.872], [7.225, 2.888, 6.496], [2.089, 1.811, 1.099], [4.478, 9.993, 6.086], [3.58, 6.853, 6.313], [1.695, 8.153, 7.77], [10.198, 1.268, 2.308], [2.094, 3.586, 10.203], [9.922, 2.264, 7.62], [2.432, 7.33, 10.298], [7.168, 4.777, 8.455], [9.838, 4.913, 6.898], [6.984, 0.819, 4.696], [0.853, 3.73, 7.421], [10.381, 8.18, 5.146], [2.067, 11.044, 7.02], [10.395, 8.116, 1.067], [7.725, 0.199, 2.142], [3.03, 4.038, 6.21], [4.103, 5.302, 10.563], [0.894, 1.174, 9.293], [8.273, 2.537, 0.376], [3.537, 8.758, 2.456], [0.606, 5.793, 10.764], [1.983, 8.492, 5.106], [11.205, 3.421, 0.557], [3.793, 1.371, 5.953], [4.345, 0.3, 8.241], [1.915, 9.813, 9.66], [9.546, 8.835, 9.851], [6.936, 10.463, 10.075]], "Si": [[6.749, 3.253, 8.036], [6.516, 0.413, 3.237], [9.417, 9.057, 0.206], [2.104, 7.486, 6.356], [9.343, 11.117, 2.135], [2.591, 8.455, 9.127], [1.596, 3.188, 0.433], [1.931, 4.892, 6.97], [3.689, 11.221, 6.764], [4.486, 9.944, 1.944], [10.486, 3.762, 7.799], [6.858, 6.66, 5.395], [10.842, 5.085, 0.571], [4.954, 4.571, 0.497], [11.092, 1.696, 3.638], [3.143, 4.59, 2.641]]}}, "run_times": ["melt and quench on the learned potential PET-MAD-S 1.6 (with VASP's single points, to correct its pressure), 6 runs (103 atoms): 8,447 to 18,039 s each on 4 vCPUs (AMD EPYC).", "r²SCAN+rVV10 relaxation in VASP, 6 runs (103 atoms): 518 to 877 s each on 16 vCPUs (AMD EPYC).", "r²SCAN response to a field in VASP, 4 runs (103 atoms): 1,556 to 2,896 s each on 16 vCPUs (AMD EPYC).", "r²SCAN+rVV10 force constants in VASP, 4 runs (103 atoms): 621 to 1,210 s each on 16 vCPUs (AMD EPYC).", "r²SCAN+rVV10 elastic constants in VASP, 6 runs (103 atoms): 1,532 to 3,199 s each on 16 vCPUs (AMD EPYC).", "HSE06 levels in VASP, 4 runs (103 atoms): 279 to 335 s each on 16 vCPUs (AMD EPYC).", "r²SCAN optical spectrum in VASP, 4 runs (103 atoms): 569 to 1,021 s each on 16 vCPUs (AMD EPYC, Intel Xeon)."]}